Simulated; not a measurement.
{"formula": "BiSb", "space_group": "R3m", "property": "Bader charges", "method": {"name": "r²SCAN+rVV10, with Bader's analysis of the density", "program": "our DFT code", "known_error": "In our tests on over 100 crystals, our DFT code's and VASP's mean charges of an element differed by 0.01 e in the median, and by about 0.3 e at most, in perchlorates, where our DFT code's match a calculation with all the electrons."}, "notes": ["A Bader charge is not an oxidation state: in a salt it's usually smaller, and in an alloy it also counts how the atoms share the space.", "Our own script averages the atoms' charges, and gives any maximum of the density on a bond between two like atoms of a non-metal or metalloid to those atoms.", "Electrons between the atoms, as in an electride, count as an atom's unless the density has a maximum there.", "The values leave out spin–orbit coupling."], "caution": "The crystal's structure or ground state is in some doubt; see the notes after the results.", "structure": {"cell": {"a": 4.436, "c": 11.683}, "sites": [["Bi", "3a", 0, 0, 0], ["Sb", "3a", 0, 0, 0.4667]], "relaxed_in": "r²SCAN+rVV10", "starting_structure": "a calculated one from the Materials Project"}, "values": {"mean_charges_e": {"Bi": 0.24, "Sb": -0.24}, "mean_basin_volumes_Å3": {"Bi": 32.0, "Sb": 34.3}}, "ground_state": {"method": "r²SCAN+rVV10", "program": "our DFT code", "energy_above_hull_meV_per_atom": 0, "magnetic_order": "none"}, "notes_on_the_results": {"notes": ["The remaining notes are on the crystal's structure and ground state.", "The ground state's bands, in r²SCAN+rVV10, touch or overlap only slightly, and that functional can close a real gap."]}, "run_times": {"this_property": ["Our DFT code, r²SCAN+rVV10 single point with Bader charges (2 atoms, 9×9×9 k-mesh): 11 s on 4 vCPUs (AMD EPYC)."]}}